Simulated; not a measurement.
{"formula": "TlPbVCl6", "space_group": "P312", "property": "effective masses", "method": {"name": "r²SCAN+U+rVV10 without spin–orbit coupling or phonons, as the bare bands' conductivity masses, averaged over each edge's carriers at 300 K", "program": "The DFT code and BoltzTraP2 26.3.1"}, "notes": ["A carrier's mass is the harmonic mean over directions.", "The distance to the next band is the least at one k-point, among the states within 0.1 eV of the edge.", "A density-of-states mass is that of one band with both spins which would hold as many carriers.", "Spin–orbit coupling on its heavy atoms can change the masses markedly.", "The moments are held in their order, which a real crystal may have lost at 300 K. Another order, even of nearly the same energy, can halve or double a heavy mass.", "These masses can depend strongly on the U, and with the same U two codes differed by a quarter in one of our tests. Real carriers in such a crystal may hop as small polarons, which are left out.", "Coordinates of k are in the reciprocal axes of the conventional cell.", "The remaining notes are on the crystal's structure and ground state.", "In our tests on five chlorides and bromides, the gap in r²SCAN with a U was up to 1.5 eV too narrow.", "r²SCAN+U+rVV10 can choose the wrong magnetic order, or give one to a crystal that really has none."], "caution": "Some of these results are doubtful; see the notes after them.", "structure": {"cell": {"a": 6.998, "c": 6.367}, "sites": [["Tl", "1a", 0, 0, 0], ["Pb", "1d", "1/3", "2/3", 0.5], ["V", "1f", "2/3", "1/3", 0.5], ["Cl", "6l", 0.3926, 0.0506, 0.7205]], "relaxed_in": "r²SCAN+U+rVV10 (U = 1 eV on V)", "starting_structure": "a calculated one from the Alexandria database"}, "values": {"electron_mass_mₑ": 7.0, "electron_masses_by_direction_mₑ": {"in the ab plane": 9.2, "along c": 4.8}, "electron_density_of_states_mass_mₑ": 5.7, "effective_density_of_conduction_states_at_300_K_per_cm3": 3.4e+20, "conduction_bottom_at": "near k = (0.67, −0.33, 0.03)", "distance_to_the_next_conduction_band_of_its_spin_eV": 1.22, "distance_to_the_conduction_bottom_of_the_other_spin_eV": 1.27, "hole_mass_mₑ": 2.7, "hole_masses_by_direction_mₑ": {"in the ab plane": 3.1, "along c": 2.1}, "hole_density_of_states_mass_mₑ": 3.4, "effective_density_of_valence_states_at_300_K_per_cm3": 1.5e+20, "valence_top_at": "M", "distance_to_the_next_valence_band_of_its_spin_eV": 0.1, "distance_to_the_valence_top_of_the_other_spin_eV": 0.55}, "ground_state": {"method": "r²SCAN+U+rVV10", "program": "dft", "energy_above_hull_meV_per_atom": 67, "magnetic_order": "ferromagnetic", "kind_of_order_is_decided_in_this_method": false}, "notes_on_the_results": {"notes": ["The gap of these bands, 1.16 eV, is well under HSE06's, 2.44, but HSE06 can overstate the gaps of such compounds, so either may be the nearer.", "The remaining notes are on the crystal's structure and ground state.", "The magnetic order is undecided, since the lowest states are too close to rank with confidence.", "The gap depends on the order: in r²SCAN+U+rVV10 and on the same k-points, another state, with opposed spins and no net moment, has a gap that is 0.13 eV wider."], "on_the_method": {"known_error": "We have no test on magnets or on bands as narrow as its electrons', whose masses depend strongly on the functional and the U, and whose real carriers often hop as small polarons."}}, "run_times": {"this_property": ["r²SCAN+U+rVV10 single point with band energies, 4 runs (9 atoms, 150 k-points, spin-polarised): from 7 s (bands at 37 k-points) to 72 s (bands at 320 k-points) on 16 vCPUs, summing to 2.8 min.", "r²SCAN+U+rVV10 single point with band energies (9 atoms, 150 k-points, bands at 1 k-point, spin-polarised): 29 s on 4 vCPUs (Intel Xeon).", "BoltzTraP2, band interpolation and Boltzmann transport (9 atoms, 3 bands, 153 irreducible k-points): 2 s on 4 vCPUs (AMD EPYC).", "Together these used 47 vCPU-minutes."]}}